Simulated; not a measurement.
{"formula": "CaSn5Br12", "space_group": "C2/m", "property": "Bader charges", "method": {"name": "r²SCAN+rVV10, with Bader's analysis of the density", "program": "our DFT code", "known_error": "In our tests on over 100 crystals, our DFT code's and VASP's mean charges of an element differed by 0.01 e in the median, and by about 0.3 e at most, in perchlorates, where our DFT code's match a calculation with all the electrons."}, "notes": ["Sites are numbered by element in the order of the structure's list, and are given only where an element's atoms differ by 0.05 e or more.", "A Bader charge is not an oxidation state: in a salt it's usually smaller, and in an alloy it also counts how the atoms share the space.", "Our own script averages the atoms' charges, and gives any maximum of the density on a bond between two like atoms of a non-metal or metalloid to those atoms.", "The values leave out spin–orbit coupling.", "The remaining notes are on the crystal's structure and ground state.", "The gap of a halide in r²SCAN+rVV10 is typically 25 to 35% too narrow, by our tests."], "structure": {"cell": {"a": 7.455, "b": 12.914, "c": 12.784, "beta": 101.21}, "sites": [["Ca", "2a", 0, 0, 0], ["Sn", "2d", 0, 0.5, 0.5], ["Sn", "4g", 0, 0.3333, 0], ["Sn", "4h", 0, 0.1671, 0.5], ["Br", "4i", 0.122, 0, 0.3678], ["Br", "4i", 0.281, 0, 0.8721], ["Br", "8j", 0.2044, 0.1617, 0.128], ["Br", "8j", 0.1224, 0.3336, 0.3664]], "relaxed_in": "r²SCAN+rVV10", "starting_structure": "a calculated one from the Alexandria database"}, "values": {"mean_charges_e": {"Ca": 1.55, "Sn": 1.18, "Br": -0.62}, "charges_of_unlike_sites_e": {"Br1": -0.59, "Br2": -0.66, "Br3": -0.66, "Br4": -0.59}, "mean_basin_volumes_Å3": {"Ca": 13.8, "Sn": 23.6, "Br": 38.9}}, "ground_state": {"method": "r²SCAN+rVV10", "program": "our DFT code", "energy_above_hull_meV_per_atom": 42, "magnetic_order": "none"}, "run_times": {"this_property": ["Our DFT code, r²SCAN+rVV10 single point with Bader charges (18 atoms, 75 k-points): 21 s on 16 vCPUs (Intel Xeon)."]}}